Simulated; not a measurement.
{"subject": "Diffusion of one Ag adatom on Cu(100)", "series": ["Adatoms on Cu(100), in which the adatom changes", "Ag adatoms on metals' fcc (100) faces, in which the substrate's metal changes"], "substrate": "The cell has Cu₈₀ and one adatom, in 10.07 × 10.07 Å at 90°, and is 22.6 Å high. It was cut from the fcc crystal (a = 3.561 Å in r²SCAN+rVV10), with close-packed rows along x, and its lowest 32 atoms are held. The clean slab was relaxed in each semilocal method, also from one random shake, which found nothing lower by over 0.02 eV. No other reconstruction was tried, whatever the real face does.", "method": {"r²SCAN+rVV10": "Plane-wave PAW in the DFT code, with a cutoff of 450 eV (the middle of a smooth one), 3 × 3 k-points centred on Γ, Gaussian smearing of 0.15 eV extrapolated to zero, and a dipole correction. Sites and saddles were run without spin, unless a test of each found a lower magnetic state. Each site and saddle is converged to 0.03 eV/Å on DFT's own forces, and each saddle's DFT curvature along its path is negative or nearly zero, unless a doubt says otherwise. Forces had an SCF tolerance of 1e-6 eV an atom, which is looser than the default. Each energy had the default, and the program's search for lower electronic states.", "PBEsol": "Converged in the same way at its own lattice constant (+0.1%), with a cutoff of 420 eV. Its points began at r²SCAN+rVV10's, and it had no search of its own for other sites or paths.", "RPBE": "Converged in the same way at its own lattice constant (+3.2%), with a cutoff of 420 eV. Its points began at r²SCAN+rVV10's, and it had no search of its own for other sites or paths.", "search": "The learned potential PET-MAD-S v1.6.0, corrected to this case's 8 r²SCAN+rVV10 points, proposed the structures. From 5 unlike places it found 1 site and traced 1 path between sites, and 2 exchanges with one surface atom, of which DFT followed the lowest if it came within about 0.6 eV of the hops. Every energy here is DFT's, but which sites a saddle joins, and the stability of each point in other directions, rest on that corrected potential. An exchange that DFT didn't follow can still end far below the adatom's lowest site.", "left_out": "The energies have no zero-point or thermal part, and no spin–orbit coupling. The cell is neutral, and the surface has no defects but those named."}, "known_errors": ["Against 87 measured barriers on flat faces, mostly of metals, r²SCAN+rVV10's median error is 26% (0.08 eV), more often too high than too low, which misses our mark of 20%. Between cases that share an adatom or a substrate and differ by over 0.1 eV, it has the right order in 169 of 186 pairs, with a mean error of 47% of the mean difference. The measurements have errors too, and those of different laboratories sometimes differ severalfold. On the 67 that all three have, the median errors are 25% in r²SCAN+rVV10, 26% in PBEsol and 19% in RPBE.", "Against 26 measured adsorption energies of metal atoms, nearly all on metals, r²SCAN+rVV10's median error is 26% (0.53 eV; always guessing the measured median gives 15%), and it binds too strongly in 21. That misses our mark of 10%.", "A harder search from other starts, begun on another potential, was made for 24 random cases of this sort. It changed none of 31 barriers by over 0.03 eV, and 2 more had a value in only one of the searches. Rearranged structures are only met by chance, and it met one over 0.1 eV below the usual search's lowest in 1 of those cases. In one its lowest site was 1.6 eV (20%) higher.", "In 15 random cases on flat metals, two more layers with a finer k-mesh and more vacuum changed barriers by a mean of 0.01 eV (2% of their mean size) and at most 0.03 eV, and adsorption energies by a mean of 0.04 eV (1% or less of their mean size) and at most 0.14 eV. In 1 case the larger cell gave no barrier. In one more the two cells' lowest sites were unlike structures, 2.8 eV apart.", "In 11 random cases on flat metals, a wider cell changed barriers by a mean of 0.01 eV (3% of their mean size) and at most 0.07 eV, and adsorption energies by a mean of 0.04 eV (1% of their mean size) and at most 0.11 eV. In one more the two cells' lowest sites were unlike structures, 1.1 eV apart."], "meanings": "An adsorption energy is from the clean slab and the free atom, and is negative where the atom binds. A barrier for hopping is the highest saddle on the lowest route that was found from the adatom's lowest site to a copy of it, less that site's energy. A structure counts as rearranged, and not as a site, if an atom of the slab has left its place, or if the adatom lies over 2 Å below where it would touch the slab from above (by covalent radii).", "energies_eV": {"barrier for hopping, in the easiest direction": {"r²SCAN+rVV10": 0.438, "PBEsol": 0.457, "RPBE": 0.342}, "adsorption energy": {"r²SCAN+rVV10": -2.836, "PBEsol": -2.765, "RPBE": -1.891}}, "agreement_between_methods": ["The barrier for hopping spans 0.115 eV among these 3 methods, or 28% of their mean size.", "The adsorption energy spans 0.945 eV among these 3 methods, or 38% of their mean size.", "They agree on the sign of each energy that more than one of them gives."], "rates_per_second": {"about": "At 25, 100, 250 and 400 °C, for crossing one copy of that saddle from the site that its barrier counts from, by transition-state theory with no tunnelling or recrossing. Every method takes r²SCAN+rVV10's prefactors, which treat the adatom alone, on a held slab, as a quantum harmonic oscillator. The prefactors haven't been checked against measurements, and an error of 0.1 eV in a barrier changes a rate 49-fold at 25 °C and 5.6-fold at 400 °C.", "hopping, in the easiest direction": {"prefactor": "2.3e12, 2.3e12, 2.3e12, 2.3e12 (from vibrations of 2.4, 2.4 and 3.9 THz at the site, and 2.3 and 4.1 THz across the saddle)", "r²SCAN+rVV10": "9.2e4, 2.8e6, 1.4e8, 1.2e9", "PBEsol": "4.4e4, 1.6e6, 9.2e7, 8.8e8", "RPBE": "3.9e6, 5.6e7, 1.2e9, 6.4e9", "fastest_over_slowest": "88, 36, 13, 7.3"}}, "routes_in_r²SCAN+rVV10": {"barrier for hopping, in the easiest direction": "Routes of this height span the whole plane. On the corrected potential one of them has 1 move, of 2.5 Å, and advances by (0.0, 2.5) Å."}, "sites_and_saddles_in_r²SCAN+rVV10": {"lowest site": {"place": "a fourfold hollow", "nearest_neighbours_A": "4 Cu at 2.57", "height_over_the_clean_slab's_outermost_atom_A": 1.85, "most_displaced_atom_of_the_slab": "Cu, by 0.03 Å", "adatom's_Bader_charge_e": -0.06, "adatom's_Hirshfeld_moment_muB": 0.0, "change_in_the_work_function_eV": -0.27, "atoms_around_the_adatom_A": "Ag 0.00 0.00 0.00; Cu 1.27 1.28 -1.83; Cu 1.27 -1.28 -1.83; Cu -1.28 -1.28 -1.83; Cu -1.28 1.28 -1.83; Cu 0.00 0.00 -3.60"}, "saddle of the hop": {"energy_over_the_lowest_site_eV": 0.438, "place": "a bridge", "nearest_neighbours_A": "2 Cu at 2.47", "height_over_the_clean_slab's_outermost_atom_A": 2.04, "most_displaced_atom_of_the_slab": "Cu, by 0.07 Å", "adatom's_Bader_charge_e": -0.01, "adatom's_Hirshfeld_moment_muB": 0.0, "change_in_the_work_function_eV": -0.32, "adatom's_rough_share_of_the_motion_along_the_path": 0.96, "atoms_around_the_adatom_A": "Ag 0.00 0.00 0.00; Cu -1.30 0.00 -2.10; Cu 1.30 0.00 -2.10; Cu 1.25 -2.49 -2.00; Cu 1.25 2.49 -2.00; Cu -1.25 2.49 -2.00; Cu -1.25 -2.49 -2.00; Cu 0.00 -1.27 -3.80; Cu 0.00 1.27 -3.80"}}, "clean_surface": {"work_function_eV": {"r²SCAN+rVV10": 4.6, "PBEsol": 4.63, "RPBE": 4.31}, "top_layer's_d_band_centre_from_the_Fermi_level_eV": {"r²SCAN+rVV10": {"Cu": -2.51}}}, "free_atom": {"moment_muB": {"r²SCAN+rVV10": 1.0, "PBEsol": 1.0, "RPBE": 1.0}}, "run_times": ["r²SCAN+rVV10 relaxation of a bulk metal in the DFT code (1 atoms): 8 s on 8 vCPUs (AMD EPYC).", "r²SCAN+rVV10 relaxation of a clean slab (80 atoms): 375 s on 16 vCPUs (AMD EPYC).", "search for sites and paths on the learned potential PET-MAD-S v1.6.0 (81 atoms): 147 s on 8 vCPUs (AMD EPYC).", "r²SCAN+rVV10 single points that steer the search in the DFT code, 2 runs (81 atoms): 40 to 186 s each on 16 vCPUs (AMD EPYC, Intel Xeon).", "search for sites and paths on the learned potential PET-MAD-S v1.6.0, corrected to the DFT points so far, 2 runs (81 atoms): 237 to 483 s each on 8 vCPUs (AMD EPYC).", "r²SCAN+rVV10 points that settle a minimum, and its search for lower states, in the DFT code (81 atoms): 436 s on 16 vCPUs (AMD EPYC).", "r²SCAN+rVV10 points that settle a saddle, and its search for lower states, in the DFT code (81 atoms): 807 s on 16 vCPUs (Intel Xeon).", "r²SCAN+rVV10 single point of a clean slab, with the search for lower states, in the DFT code (80 atoms): 395 s on 16 vCPUs (AMD EPYC).", "r²SCAN+rVV10 states of a free atom in the DFT code (1 atoms): 28 s on 8 vCPUs (AMD EPYC).", "r²SCAN+rVV10 single points for the adatom's vibrations in the DFT code, 2 runs (81 atoms): 219 to 460 s each on 16 vCPUs (Intel Xeon, Intel Xeon Platinum 8488C).", "PBEsol relaxation of a bulk metal in the DFT code (1 atoms): 7 s on 8 vCPUs (AMD EPYC).", "PBEsol relaxation of a clean slab, 2 runs (80 atoms): 21 to 191 s each on 16 vCPUs (AMD EPYC).", "PBEsol single point of a clean slab, with the search for lower states, in the DFT code (80 atoms): 195 s on 16 vCPUs (AMD EPYC).", "PBEsol states of a free atom in the DFT code (1 atoms): 9 s on 8 vCPUs (AMD EPYC).", "PBEsol points that settle a minimum, and its search for lower states, in the DFT code (81 atoms): 303 s on 16 vCPUs (Intel Xeon).", "PBEsol points that settle a saddle, and its search for lower states, in the DFT code (81 atoms): 575 s on 16 vCPUs (AMD EPYC).", "RPBE relaxation of a bulk metal in the DFT code (1 atoms): 6 s on 8 vCPUs (AMD EPYC).", "RPBE relaxation of a clean slab, 2 runs (80 atoms): 19 to 221 s each on 16 vCPUs (AMD EPYC).", "RPBE single point of a clean slab, with the search for lower states, in the DFT code (80 atoms): 235 s on 16 vCPUs (AMD EPYC).", "RPBE states of a free atom in the DFT code (1 atoms): 10 s on 8 vCPUs (AMD EPYC).", "RPBE points that settle a minimum, and its search for lower states, in the DFT code (81 atoms): 825 s on 16 vCPUs (Intel Xeon).", "RPBE points that settle a saddle, and its search for lower states, in the DFT code (81 atoms): 379 s on 16 vCPUs (Intel Xeon 6975P-C)."]}